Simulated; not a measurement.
{"formula": "ZrSnS3", "space_group": "Pnma", "property": "the electronic and static permittivities, Born charges and optical vibrations at Γ", "method": {"name": "the dielectric response, starting from the crystal as relaxed in PBE", "program": "our DFT code", "run_in": "PBE", "as_run": ["Our DFT code calculated the response to a field and the vibrations at Γ by perturbation theory in PBE, for the relaxed crystal."], "by_quantity": ["birefringence: PBE, of the electrons alone, at long wavelengths; in size", "refractive index: PBE, of the electrons alone, at long wavelengths"], "in_general": "Perturbation theory gives the electronic permittivity and, except in most magnets, the Born charges. Where it can't take the ground state's functional, another stands in. Harmonic vibrations give the ions' part. Against measurements, r²SCAN's electronic permittivity was typically 5% off (HSE06's 2%), at worst 31% high or 66% low, and the top frequency 3%. Across 120 crystals, r²SCAN's static permittivity was typically 4% off below 20, and 21% above. Our DFT code gives the electrons' response and force constants. A repeat uses VASP. Our own scripts take slopes where runs give only forces or Berry phases, impose symmetry and sum rules, find the modes, and apply Gonze and Lee's formulas.", "caveats": ["In our tests r²SCAN's ε∞ was 7% above measurement in GaAs, but 29% in Cu₂O, whose band edge has d states."]}, "notes": ["Our DFT code calculated the response to a field and the vibrations at Γ by perturbation theory in PBE, for the relaxed crystal."], "caution": "Some of these results are doubtful; see the notes after them.", "values": {"electronic_permittivity": 8.41, "static_permittivity": 24.6, "refractive_index": 2.9, "birefringence": 0.408, "lowest_optical_vibration_at_Γ_in_cm⁻¹": 24, "highest_vibration_at_Γ_without_the_longitudinal_shift_in_cm⁻¹": 319, "highest_vibration_at_Γ_with_the_longitudinal_shift_in_cm⁻¹": 321}, "structure": {"cell": {"a": 9.583, "b": 3.751, "c": 14.179}, "sites": [["Zr", "4c", 0.1568, 0.25, 0.0477], ["Sn", "4c", 0.0583, 0.25, 0.6668], ["S", "4c", 0.0112, 0.25, 0.8942], ["S", "4c", 0.1785, 0.25, 0.4931], ["S", "4c", 0.2636, 0.25, 0.2128]], "relaxed_in": "PBE", "starting_structure": "a measured one from the Crystallography Open Database"}, "notes_on_the_results": {"notes": ["Electronic permittivity ε∞, with the ions held: 8.15 along a, 9.73 along b and 7.35 along c, with a mean of 8.41. Well below the gap and above the vibrations, the mean gives a refractive index of 2.900, and the birefringence is 0.408. In PBE, whose gaps are usually too narrow, the least direct gap is only 1.07 eV, so the index and the figures that follow from it may be too large. In our tests r²SCAN's ε∞ was 7% above measurement in GaAs, but 29% in Cu₂O, whose band edge has d states.", "Born charges in e, as means over directions: Zr +4.85 (principal values +2.17, +5.32 and +7.05), Sn +2.57 (principal values +1.96, +2.81 and +2.95), S1 −2.80 (principal values −3.43, −2.94 and −2.02), S2 −2.53 (principal values −3.85, −2.30 and −1.44), S3 −2.09 (principal values −2.58, −2.49 and −1.21).", "Static permittivity, with the ions free and the cell held: 16.4 along a, 38.7 along b and 18.8 along c, with a mean of 24.6. Of the 16.2 that the ions add to the mean, 8.29 comes from the vibration at 152 cm⁻¹ (kinetic energy 70% S and 25% Zr), 2.18 from that at 42 cm⁻¹ (46% Sn, 28% Zr and 26% S) and 1.40 from that at 237 cm⁻¹ (73% S and 18% Zr). The lowest vibration that adds 0.1 or more is at 24 cm⁻¹ (41% Sn, 30% Zr and 28% S), and adds 0.39. The polar vibrations' mean frequency, weighted by what each adds and taken over inverse squares, is 72 cm⁻¹.", "Optical vibrations at Γ, without the longitudinal shift, run from 24 to 319 cm⁻¹, and number 57. The lowest one's kinetic energy is 40% Sn, 30% Zr and 30% S, and the highest one's 66% S and 32% Zr. With the field that a long polar wave brings, the highest frequency in any direction is 321 cm⁻¹."], "on_the_method": {"caveats": ["In PBE, whose gaps are usually too narrow, the least direct gap is only 1.07 eV, so the index and the figures that follow from it may be too large."]}}, "run_times": {"this_calculation": ["Our DFT code, PBE DFPT Γ-point phonons, permittivity and Born charges with their ground state (20 atoms, 48 k-points, 288-point k-mesh for the field's response in a reduced basis): 7.4 min on 16 vCPUs (AMD EPYC)."]}}